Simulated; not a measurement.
{"formula": "NbS3", "space_group": "P-1", "property": "point defect", "of": {"defect": "P on S's site", "site": ["S", "2i", 0.0352, 0.133, 0.837]}, "method": {"name": "HSE06 supercell at one k-point, with the atoms held where r²SCAN+rVV10 left them after a search in PBEsol, and corrected for its size", "program": "VASP 6.6.1, with our DFT code for the band gap and the permittivities, and pydefect 0.10.1 for the correction", "known_error": "Only two deep acceptors' levels were checked, which were 0.06 and 0.13 eV deeper than measured."}, "notes": ["Only the nearest neighbours are listed, so longer bonds may be left out."], "caution": "Some of these results are doubtful; see the notes after them.", "structure": {"cell": {"a": 4.995, "b": 6.755, "c": 9.184, "alpha": 90.07, "beta": 97.19, "gamma": 90.02}, "sites": [["Nb", "2i", 0.2137, 0.0973, 0.3447], ["Nb", "2i", 0.2166, 0.6492, 0.3537], ["S", "2i", 0.0244, 0.6229, 0.8127], ["S", "2i", 0.0352, 0.133, 0.837], ["S", "2i", 0.26, 0.3661, 0.544], ["S", "2i", 0.2651, 0.8856, 0.5633], ["S", "2i", 0.3661, 0.8678, 0.1564], ["S", "2i", 0.3779, 0.3764, 0.1857]], "relaxed_in": "r²SCAN+rVV10", "starting_structure": "a calculated one from the Materials Project"}, "values": {"host_band_gap_eV": 1.09, "stable_charges": [1, 0, -1], "transition_levels": [{"charges": "+1/0", "above_valence_band_eV": 0.41, "below_conduction_band_eV": 0.68}, {"charges": "0/-1", "above_valence_band_eV": 0.88, "below_conduction_band_eV": 0.21}]}, "ground_state": {"method": "r²SCAN+rVV10", "program": "our DFT code", "energy_above_hull_meV_per_atom": 21, "magnetic_order": "none"}, "notes_on_the_results": {"notes": ["Charges from +1 to −1 were calculated, in a supercell of 64 atoms whose images lie 11.4 Å apart. There, at one mean-value k-point, away from Γ, VASP relaxed ten defect structures with PBEsol, and then, with r²SCAN+rVV10, the best at each charge that the defect held. A relaxation stops, often at its first step in the second functional, once it is predicted to gain under 4 meV more in the first or 8 meV in the second, and that gain is counted. One that runs out of steps may have up to 50 meV left. The size correction (after Kumagai and Oba) uses a static permittivity of 6.5 to 13.2 by axis. Of three sites it is on the one that is lowest at a charge of −1, by 0.10 and 0.67 eV in PBEsol. Its other charges were started only there, and on another site its levels may differ. Of the six sites that S has, only three were calculated.", "VASP then ran HSE06 on three of the defect's structures and on the perfect cell, with the atoms held. Those are the states that were stable in r²SCAN or might become so, and the hybrid hasn't tested any other charge. The valence-band top is the perfect cell's highest level, moved by r²SCAN's step from its k-point to the true top, and the gap of 1.1 eV is HSE06's by our DFT code.", "As the Fermi level rises through the gap, the defect's charge goes from +1 to 0, then −1. (+1/0) lies 0.41 eV above the valence-band top and 0.68 eV below the conduction-band bottom. (0/−1) lies 0.88 eV above the valence-band top and 0.21 eV below the conduction-band bottom.", "Counting from the valence-band top, the study from r²SCAN+rVV10's energies, in the same gap, has (+1/0) at 0.54 eV; (0/−1) at 0.93 eV.", "At a charge of −1, it has 1 S at 2.06 Å, where S had 1 S at 2.01 Å. At a charge of 0, with one unpaired electron and 78% of the atoms' spin on two Nb, it has 1 S at 2.07 Å and 2 Nb at 2.50 Å, where S had 1 S at 2.01 Å and 2 Nb at 2.50 Å. At a charge of +1, it has 1 S at 2.07 Å and 2 Nb at 2.50 to 2.53 Å, where S had 1 S at 2.01 Å and 2 Nb at 2.50 Å.", "The remaining notes are on the crystal's structure and ground state.", "The crystal lies 21 meV per atom above another structure of this formula, one from the Materials Project in space group P2_1/m.", "In r²SCAN+rVV10, a gap as narrow as this crystal's is often half the real one, or less."]}, "run_times": {"this_property": ["Our DFT code, r²SCAN single point, 2 runs (16 atoms): 10 s (36 k-points) and 17 s (128 k-points) on 4 vCPUs.", "Our DFT code, r²SCAN single point with band energies, 2 runs (16 atoms, 84 k-points): 8 s (bands at 76 k-points) and 23 s (bands at 230 k-points) on 16 vCPUs.", "Our DFT code, r²SCAN single point with band energies, 3 runs (16 atoms): from 12 s (84 k-points, bands at 30 k-points) to 19 s (84 k-points, bands at 15 k-points) on 4 vCPUs, summing to 49 s.", "Our DFT code, HSE06 single point with band energies (16 atoms, 64 k-points, bands at 5 k-points): 87 s on 32 vCPUs (AMD EPYC).", "Our DFT code, r²SCAN DFPT Γ-point phonons, permittivity and Born charges with their ground state (16 atoms, 128 k-points, further k-points of its own for the field's response): 3.3 min on 16 vCPUs (AMD EPYC).", "pydefect, finite-size charge corrections, 12 runs: 2 to 4 s each on 4 vCPUs, summing to 33 s.", "Its runs, timed or not, include those on the perfect crystal, and the semilocal search for the defect's structures."]}}